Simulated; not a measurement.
{"formula": "Sr3(BO3)2", "space_group": "R-3c", "property": "effective masses", "method": {"name": "r²SCAN without spin–orbit coupling or phonons, as the bare bands' conductivity masses, averaged over each edge's carriers at 300 K", "program": "The DFT code and BoltzTraP2 26.3.1", "known_error": "In our tests against HSE06 with spin–orbit coupling, r²SCAN's mean masses were 8% off for the electrons of 12 semiconductors and 13% off for the holes of nine, which were mostly too light."}, "notes": ["A carrier's mass is the harmonic mean over directions.", "The distance to the next band is the least at one k-point, among the states within 0.1 eV of the edge.", "Coordinates of k are in the reciprocal axes of the conventional cell.", "The remaining notes are on the crystal's structure and ground state.", "The gap in r²SCAN is typically 20 to 30% too narrow, by our tests."], "caution": "Some of these results are doubtful; see the notes after them.", "structure": {"cell": {"a": 9.055, "c": 12.534}, "sites": [["Sr", "18e", 0.3547, 0, 0.25], ["B", "12c", 0, 0, 0.1156], ["O", "36f", 0.01, 0.1581, 0.3857]], "relaxed_in": "r²SCAN", "starting_structure": "a measured one from the Crystallography Open Database"}, "values": {"electron_mass_mₑ": 0.48, "electron_masses_by_direction_mₑ": {"in the ab plane": 0.58, "along c": 0.36}, "electron_density_of_states_mass_mₑ": 0.49, "effective_density_of_conduction_states_at_300_K_per_cm3": 8.5e+18, "conduction_bottom_at": "Γ", "distance_to_the_next_conduction_band_eV": 1.06, "hole_mass_mₑ": 2.8, "hole_masses_by_direction_mₑ": {"in the ab plane": 2.0, "along c": 14}, "hole_density_of_states_mass_mₑ": 5.7, "effective_density_of_valence_states_at_300_K_per_cm3": 3.4e+20, "valence_top_at": "near k = (0, 0, 0.75)", "distance_to_the_next_valence_band_eV": 0.0}, "ground_state": {"method": "r²SCAN", "program": "dft", "energy_above_hull_meV_per_atom": 0, "magnetic_order": "none"}, "notes_on_the_results": {"notes": ["HSE06 puts the valence top near k = (0, 0, 1), so the holes' masses may differ from these."]}, "run_times": {"this_property": ["r²SCAN single point with band energies, 2 runs (22 atoms, 32 k-points): 6 s (bands at 1 k-point) and 13 s (bands at 28 k-points) on 4 vCPUs (AMD EPYC).", "r²SCAN single point with band energies, 4 runs (22 atoms, 32 k-points): from 10 s (bands at 125 k-points) to 29 s (bands at 320 k-points) on 16 vCPUs (AMD EPYC), summing to 78 s.", "BoltzTraP2, band interpolation and Boltzmann transport (22 atoms, 6 bands, 292 irreducible k-points): 5 s on 4 vCPUs (Intel Xeon).", "Together these used 22 vCPU-minutes."]}}